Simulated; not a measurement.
{"formula": "Ba2Pt4In3Sn", "space_group": "P-4m2", "property": "orbital make-up of the electronic states", "method": {"name": "r²SCAN, with Löwdin's projections of the states", "program": "our DFT code", "known_error": "In our tests on 61 crystals, our DFT code and VASP agreed within 0.05 eV on a centre and 1 point on a share nine times in ten, but another choice of orbitals often changes a share by 10 to 60% of itself, and typically moves a centre by 0.1 eV, or by 0.3 for an early metal's d and 0.7 for a metal's p."}, "notes": ["Our DFT code projects the states on free atoms' orbitals, made orthogonal by Löwdin's method, and our own script averages over energy, so counts and shares are approximate.", "A shell's centre is the mean energy of the middle 80% of its filled states, over all its element's atoms, and its marks are the means around their 10% and 90% points. Its count includes its share of the bonds, so a formally empty shell has one too.", "Energies are from the Fermi level, and states are counted down to −12 eV, or −17 for Ba 5p, In 5s, In 5p, Sn 5s and Sn 5p. A shell may have gaps between its marks, so its centre is a mean and needn't be a level. Weight in a distant band can pull a mark far out, and the centre too.", "Densities of states are of both spins, and are converged to about 5%, except beside narrow peaks and in dips. Those at the Fermi level are averaged over about 0.1 eV, so beside a steep edge they take in its tail.", "The rest of the states lies in shells that aren't named, such as most elements' outer s, or in no orbital, as between the atoms. Most metals' empty p shells aren't projected on, so their neighbours' counts and shares take in part of that weight.", "The empty d shell of Ba is projected on for the shares, and not for the counts.", "The d shell of Ba is wide enough to take in part of the neighbours' states, so its weight at the Fermi level can be too high.", "These states are calculated without spin–orbit coupling, which would split Ba 5p, In 5p, Pt 5d and Sn 5p."], "structure": {"cell": {"a": 4.829, "c": 10.506}, "sites": [["Ba", "2g", 0, 0.5, 0.2368], ["Pt", "1a", 0, 0, 0], ["Pt", "1b", 0.5, 0.5, 0], ["Pt", "2g", 0, 0.5, 0.6216], ["In", "1c", 0.5, 0.5, 0.5], ["In", "2g", 0, 0.5, 0.88], ["Sn", "1d", 0, 0, 0.5]], "relaxed_in": "r²SCAN", "starting_structure": "a calculated one from the Alexandria database"}, "values": {"filled_shells": {"Ba 5p": {"electrons_per_atom": 6.0, "centre_eV": -13.48, "lower_mark_eV": -13.6, "upper_mark_eV": -12.8}, "Pt 5d": {"electrons_per_atom": 9.2, "centre_eV": -2.96, "lower_mark_eV": -4.2, "upper_mark_eV": -1.8}, "In 5s": {"electrons_per_atom": 1.4, "centre_eV": -5.65, "lower_mark_eV": -7.6, "upper_mark_eV": -1.1}, "In 5p": {"electrons_per_atom": 2.1, "centre_eV": -2.98, "lower_mark_eV": -7.2, "upper_mark_eV": -0.4}, "Sn 5s": {"electrons_per_atom": 1.5, "centre_eV": -7.36, "lower_mark_eV": -9.1, "upper_mark_eV": -2.0}, "Sn 5p": {"electrons_per_atom": 2.8, "centre_eV": -2.96, "lower_mark_eV": -6.3, "upper_mark_eV": -0.3}}, "states_at_the_fermi_level_per_eV_per_atom": 0.5, "mean_states_per_eV_per_atom_in_ranges_from_the_fermi_level": {"−1.5 to 0 eV": 0.44, "−0.3 to 0 eV": 0.52, "0 to 0.3 eV": 0.41, "0 to 1.5 eV": 0.46}, "shares_at_the_fermi_level_percent": {"In 5p": 29, "Pt 5d": 22, "Ba 5d": 19, "Sn 5p": 14, "In 5s": 6, "Sn 5s": 1, "the rest": 10}, "states_at_the_fermi_level_per_eV_per_atom_of_its_element": {"Ba 5d": 0.47, "Pt 5d": 0.27, "In 5s": 0.1, "In 5p": 0.48, "Sn 5s": 0.037, "Sn 5p": 0.67}}, "ground_state": {"method": "r²SCAN", "program": "our DFT code", "energy_above_hull_meV_per_atom": 9, "magnetic_order": "none"}, "notes_on_the_results": {"notes": ["Within 1.5 eV of the Fermi level the density of states, per eV and atom and averaged over about 0.1 eV, is highest (0.54) at +0.95 eV. Within 1.5 eV of the Fermi level it is lowest (0.31) at −1.00 eV."]}, "run_times": {"this_property": ["Our DFT code, r²SCAN single point with density of states, 2 runs (10 atoms, 256 k-points, 1,372-point k-mesh for the density of states): 38 to 43 s each on 16 vCPUs (AMD EPYC).", "Of these, the runs added for the analysis of the shells (methods run: r²SCAN) used 10 vCPU-minutes.", "Of these, the runs added for the analysis of the Fermi level (methods run: r²SCAN) used 11 vCPU-minutes.", "A calculation may also rest on runs that weren't added for it."]}}